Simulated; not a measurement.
{"material": "amorphous Ge₂₃Sb₂₃Te₅₄", "family": "selector and phase-change alloys", "design": {"base": "Te", "second": "Ge", "second_percent": 23, "third": "Sb", "third_percent": 23, "fourth": null, "fourth_percent": 0}, "nominal_atomic_percent": {"Ge": 23.0, "Sb": 23.0, "Te": 54.0}, "method": "One cell of this glass, which learned potentials quenched from the melt and DFT then relaxed. One cell's values scatter about the glass's. The melts were cooled under a load, which was chosen to bring six trial glasses near their measured densities. So fast a quench leaves more disorder than a real glass has, and the composition may really crystallise or unmix. VASP then calculated the cells in r²SCAN+rVV10 at one k-point, without spin. A cell counts as relaxed if no force is over 0.15 eV/Å. A learned potential proposes how the ions follow a strain or a field, and directions in which it slides are pinned. That can leave one cell's modulus a fifth too high. The moduli are Voigt's averages, an upper bound. Neighbours are counted within 0.4 Å of the sum of their covalent radii but not across four-membered rings, and their means are over the atoms. The mean bond length averages each kind of bond's median. The formation energy is from the elements' crystals and molecules, whose runs had their own cutoff and k-meshes, with no correction. The electrons' responses are plain r²SCAN's. The spectrum is of independent electrons on a finer mesh, with the empty bands raised by HSE06's shift. Tauc's line is fitted where α is 100,000 to 400,000 per cm. The index is at 1550 nm, from that spectrum alone. The index leaves out the defects' absorption, below the Tauc gap or under 0.25 eV in r²SCAN. A nearly gapless cell's index can be a fifth from the others'.", "check_against_measurements": {"summary": "Against measurements on chalcogenide films and glasses, this method's mean error, and its root-mean-square error in a change, were: density 3% low and 4% (32 cases, and 1 with no value); Young's modulus 14% low and 20% (32 cases); index 7% high and 11% (18 cases); dielectric constant κ 4% high and 24% (8 cases, and 2 with no value); Tauc gap 22% low and 29% (27 cases). Over amorphous materials of all sorts, they were 1% high and 2% for 50 bond lengths, and 1% high and 13% for 53 coordination numbers. Between like materials the Tauc gap did no better than predicting no change. There were too few cases to judge dielectric constant κ. No formation energy or thermal conductivity was compared.", "properties": {"density": {"bar": "met", "least_change_taken_as_resolved": "10%"}, "Young's modulus": {"bar": "missed, with an error in a change of 20%, against a bar of 13% and 44% for predicting no change", "least_change_taken_as_resolved": "22%"}, "refractive index": {"bar": "missed, with an error in a change of 11%, against a bar of 3.5% and 22% for predicting no change", "least_change_taken_as_resolved": "13%"}, "mean bond length": {"bar": "missed, with an error in a change of 2.7% among films, against a bar of 2% and 22% for predicting no change", "least_change_taken_as_resolved": "4%"}, "mean coordination number": {"bar": "missed, with an error in a change of 13% (15% among films), against a bar of 10% and 69% for predicting no change", "least_change_taken_as_resolved": "17%"}}, "failed": {"Tauc gap, between like materials": "an error in a change of 29%, against a bar of 9% and 24% for predicting no change"}}, "atoms_in_the_cell": {"Ge": 22, "Sb": 22, "Te": 52}, "density_g_per_cm3": 5.827, "youngs_modulus_gpa": 27.349, "mean_coordination": 2.812, "mean_bond_length_angstrom": 2.815, "formation_energy_ev_per_atom": 0.029, "bulk_modulus_gpa": 20.922, "shear_modulus_gpa": 10.665, "failures": [], "structure_from_the_learned_potential": {"cubic_cell_side_angstrom": 14.552, "positions_angstrom": {"Ge": [[12.525, 0.532, 8.465], [6.313, 0.485, 0.293], [12.362, 12.333, 0.595], [3.195, 0.373, 12.985], [13.56, 11.213, 11.792], [3.421, 6.942, 11.648], [7.097, 10.86, 5.647], [11.16, 8.307, 10.824], [2.338, 3.735, 5.044], [7.149, 11.211, 3.131], [8.873, 6.45, 1.064], [7.168, 11.063, 11.932], [0.369, 13.264, 10.667], [14.532, 8.506, 9.252], [13.164, 4.064, 5.892], [0.101, 6.527, 3.132], [1.636, 1.378, 8.036], [5.143, 1.392, 6.333], [10.124, 6.926, 4.37], [3.514, 10.094, 4.182], [1.251, 9.431, 0.56], [3.279, 3.863, 14.132]], "Sb": [[5.207, 9.563, 8.916], [3.035, 0.398, 2.274], [1.009, 10.419, 5.203], [2.704, 10.899, 8.352], [11.322, 9.778, 4.6], [1.032, 12.961, 2.659], [12.111, 1.376, 12.76], [13.606, 0.373, 3.662], [4.126, 4.157, 8.921], [7.81, 7.795, 13.551], [8.589, 1.362, 9.513], [3.977, 13.173, 6.783], [13.061, 2.512, 10.19], [11.589, 3.711, 1.775], [14.091, 6.889, 12.62], [8.546, 13.915, 13.801], [8.286, 4.378, 7.174], [9.972, 13.411, 6.126], [1.096, 7.825, 6.753], [7.231, 4.031, 3.358], [4.246, 6.646, 1.823], [7.649, 7.325, 9.905]], "Te": [[6.692, 0.962, 2.908], [10.421, 13.606, 9.105], [3.658, 7.127, 8.912], [11.462, 12.735, 12.605], [14.201, 3.521, 3.373], [6.784, 4.206, 9.903], [7.867, 1.423, 6.571], [10.284, 3.61, 9.04], [11.726, 1.394, 6.167], [8.532, 3.845, 0.815], [0.953, 1.335, 11.007], [2.876, 12.542, 10.648], [9.794, 10.292, 2.339], [13.117, 6.873, 5.845], [0.546, 12.309, 14.499], [4.572, 12.51, 4.099], [12.651, 10.39, 9.343], [5.316, 2.176, 13.058], [14.314, 9.364, 2.846], [1.676, 6.27, 0.656], [12.703, 4.118, 13.742], [7.709, 11.132, 14.432], [10.213, 4.305, 4.854], [14.536, 13.449, 8.035], [1.331, 8.915, 11.576], [5.628, 5.991, 13.823], [9.389, 6.122, 11.86], [9.522, 10.408, 6.701], [1.959, 0.774, 5.313], [8.91, 10.028, 10.305], [1.009, 4.07, 7.514], [13.128, 6.313, 9.978], [11.884, 0.385, 1.368], [7.494, 7.049, 3.232], [6.923, 13.616, 11.465], [8.666, 13.414, 2.925], [5.325, 8.822, 5.714], [4.417, 13.216, 0.298], [12.154, 8.918, 13.303], [1.542, 1.757, 0.179], [2.478, 6.581, 4.421], [4.479, 3.728, 2.426], [4.921, 4.136, 6.101], [5.019, 9.672, 11.808], [9.401, 1.992, 12.418], [11.424, 6.679, 1.915], [6.605, 12.374, 7.761], [4.299, 1.208, 8.94], [12.484, 12.398, 5.135], [2.208, 4.533, 11.589], [9.392, 7.102, 7.732], [3.781, 9.737, 1.558]]}}, "structure_relaxed_by_dft": {"cubic_cell_side_angstrom": 14.596, "positions_angstrom": {"Ge": [[12.613, 0.502, 8.502], [6.452, 0.491, 0.388], [12.445, 12.453, 0.638], [3.204, 0.284, 13.026], [13.473, 11.149, 11.761], [3.405, 7.057, 11.818], [7.191, 10.856, 5.799], [10.886, 8.312, 10.783], [2.586, 3.867, 5.068], [7.033, 11.261, 3.311], [8.887, 6.469, 1.054], [7.114, 10.994, 12.178], [0.283, 13.268, 10.698], [14.298, 8.67, 9.091], [13.474, 4.101, 5.923], [0.434, 6.66, 2.84], [1.453, 1.461, 7.996], [5.193, 1.416, 6.469], [10.036, 6.946, 4.44], [3.524, 9.713, 4.293], [1.252, 9.663, 0.482], [3.585, 3.825, 14.06]], "Sb": [[5.211, 9.771, 9.162], [3.224, 0.387, 2.241], [1.065, 10.453, 5.248], [2.704, 10.995, 8.348], [11.409, 9.844, 4.695], [1.07, 13.118, 2.624], [12.314, 1.36, 12.756], [13.856, 0.668, 3.616], [3.995, 4.089, 9.15], [7.959, 7.757, 13.471], [8.691, 1.232, 9.656], [4.136, 13.221, 6.854], [13.135, 2.534, 10.165], [11.631, 3.685, 1.744], [13.984, 6.935, 12.434], [8.654, 13.899, 13.903], [8.297, 4.237, 7.208], [10.195, 13.484, 6.123], [0.969, 7.904, 6.751], [7.128, 3.993, 3.299], [4.315, 6.781, 1.633], [7.232, 6.775, 10.052]], "Te": [[6.704, 0.974, 3.012], [10.542, 13.571, 9.198], [3.95, 7.171, 9.13], [11.474, 12.718, 12.695], [14.379, 3.637, 3.253], [6.684, 3.938, 10.091], [7.859, 1.198, 6.658], [10.335, 3.522, 9.185], [11.755, 1.435, 6.244], [8.561, 3.852, 0.789], [0.879, 1.224, 11.266], [2.853, 12.61, 10.656], [10.023, 10.583, 2.391], [13.064, 6.801, 5.901], [0.596, 12.494, 14.498], [4.57, 12.382, 4.186], [12.45, 10.597, 9.293], [5.41, 2.033, 13.051], [14.423, 9.518, 2.824], [1.761, 6.345, 0.406], [12.627, 4.124, 13.76], [7.787, 10.924, 0.043], [9.99, 4.302, 4.837], [0.057, 13.482, 8.012], [1.181, 8.907, 11.328], [5.64, 6.017, 13.511], [9.492, 6.023, 11.76], [9.6, 10.357, 6.814], [1.983, 1.019, 5.34], [8.732, 10.087, 10.387], [1.218, 4.394, 7.383], [13.022, 6.414, 9.775], [11.916, 0.527, 1.45], [7.428, 7.133, 3.148], [6.898, 13.546, 11.664], [8.797, 13.309, 2.987], [5.476, 8.796, 5.974], [4.533, 13.253, 0.314], [11.966, 8.824, 13.245], [1.734, 1.824, 0.21], [2.753, 6.834, 4.264], [4.449, 3.902, 2.184], [5.184, 4.116, 6.113], [4.801, 9.848, 12.045], [9.482, 1.83, 12.522], [11.381, 6.759, 1.996], [6.652, 12.431, 7.895], [4.093, 1.178, 9.078], [12.628, 12.398, 5.119], [2.243, 4.563, 11.452], [8.676, 7.067, 7.684], [3.715, 9.904, 1.564]]}}, "run_times": ["melt and quench on a learned NEP in LAMMPS, and an anneal on PET-MAD-S 1.6, 6 runs (96 to 104 atoms): 1,016 to 1,507 s each on 4 vCPUs (AMD EPYC).", "r²SCAN+rVV10 relaxation in VASP, 6 runs (96 to 104 atoms): 770 to 2,174 s each on 16 vCPUs (AMD EPYC, Intel Xeon).", "r²SCAN response to a field in VASP, 3 runs (96 to 104 atoms): 3,242 to 3,846 s each on 16 vCPUs (AMD EPYC, Intel Xeon).", "r²SCAN+rVV10 force constants in VASP, 3 runs (96 to 104 atoms): 461 to 1,233 s each on 16 vCPUs (AMD EPYC).", "r²SCAN+rVV10 elastic constants in VASP, 6 runs (96 to 104 atoms): 755 to 1,871 s each on 16 vCPUs (AMD EPYC, Intel Xeon).", "HSE06 levels in VASP, 4 runs (96 to 104 atoms): 124 to 235 s each on 16 vCPUs (AMD EPYC, Intel Xeon).", "r²SCAN optical spectrum in VASP, 4 runs (96 to 104 atoms): 551 to 1,123 s each on 16 vCPUs (AMD EPYC).", "r²SCAN response to a field in VASP, with no result: 47 s on 16 vCPUs (Intel Xeon)."]}